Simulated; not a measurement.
{"formula": "CaAl2S4", "space_group": "Fddd", "property": "relaxed structure and formation energy", "method": {"name": "r²SCAN", "program": "dft", "known_error": "On compounds other than oxides and halides in our tests, it missed measured formation enthalpies by 0.06 eV per atom and volumes by 1.6% on average. Its competing phases and elements may have used any of our builds. Put on one zero, their energies agreed within 0.13 meV per atom in nine of ten, but about one magnetic run in fifty ended in another state."}, "notes": ["A learned potential took the relaxation's first steps, and DFT finished it. No distortion of lower symmetry was looked for, except any that an order of spins or orbitals brings, so the crystal may be unstable against one.", "The hull is built from a list of measured and predicted phases of these elements, in the same method. Most of those were relaxed by a learned potential and then loosely by DFT, which in a few left the potential's cell as it was.", "A label such as Ca1 counts that element's sites, in the structure's order.", "The formation energy is relative to fcc Ca, fcc Al and orthorhombic S₈.", "The gap in r²SCAN is typically 20 to 30% too narrow, by our tests."], "structure": {"origin_choice": 2, "cell": {"a": 12.084, "b": 20.072, "c": 20.233}, "sites": [["Ca", "8a", 0.125, 0.125, 0.125], ["Ca", "8b", 0.125, 0.125, 0.625], ["Ca", "16g", 0.125, 0.125, 0.3731], ["Al", "32h", 0.0841, 0.3038, 0.2499], ["Al", "32h", 0.1228, 0.2615, 0.7505], ["S", "32h", 0.001, 0.0002, 0.9155], ["S", "32h", 0.0011, 0.2503, 0.6661], ["S", "32h", 0.004, 0.3445, 0.4988], ["S", "32h", 0.0146, 0.079, 0.7509]], "relaxed_in": "r²SCAN", "before_relaxation": {"source": "a calculated one from the Materials Project", "space_group": "Fddd", "origin_choice": 2, "cell": {"a": 12.133, "b": 20.148, "c": 20.371}, "sites": [["Ca", "8a", 0.125, 0.125, 0.125], ["Ca", "8b", 0.125, 0.125, 0.625], ["Ca", "16g", 0.125, 0.125, 0.3732], ["Al", "32h", 0.0843, 0.3036, 0.2499], ["Al", "32h", 0.1226, 0.2618, 0.7506], ["S", "32h", 0.001, 0.0001, 0.9154], ["S", "32h", 0.0012, 0.2502, 0.666], ["S", "32h", 0.0033, 0.3446, 0.499], ["S", "32h", 0.0151, 0.0792, 0.7509]]}}, "values": {"formation_energy_eV_per_atom": -1.638, "energy_above_hull_meV_per_atom": 0, "cohesive_energy_eV_per_atom": 4.65, "band_gap_eV": 3.88, "gap_is_direct": false, "least_direct_gap_eV": 4.02, "density_g_per_cm3": 2.41, "volume_Å3_per_atom": 21.91, "magnetic_order": "none", "dimensions_of_bonding": 3, "is_polar": false, "nearest_neighbours_Å": {"Al–S": 2.23, "Ca–S": 3.01}, "neighbours": {"Ca1, Ca2 and Ca3": "8 S at 3.01 to 3.06 Å", "Al1 and Al2": "4 S at 2.23 to 2.27 Å [AlS₄, with angles of 97 to 123°]", "S1 and S2": "2 Al at 2.26 to 2.27 Å (82 to 83° apart) and 2 Ca at 3.02 to 3.06 Å", "S3 and S4": "2 Al at 2.23 to 2.27 Å (113 to 114° apart) and 2 Ca at 3.01 to 3.02 Å"}, "shortest_distances_of_other_pairs_Å": {"Al–Al": 2.97, "Ca–Al": 3.74}, "lowest_mixture_of_other_formulas": [{"formula": "Al2S3", "space_group": "I4_1/amd", "share_of_atoms": 0.714, "formation_energy_eV_per_atom": -1.244, "structure_is_from": "the Materials Project"}, {"formula": "CaS", "space_group": "Fm-3m", "share_of_atoms": 0.286, "formation_energy_eV_per_atom": -2.461, "structure_is_from": "the Materials Project"}], "energy_above_that_mixture_meV_per_atom": -47}, "measured": ["The measured optical gap is 4.83 eV, at 13 K, by optical absorption, on a single crystal, taken here to be of the form with space group Fddd (Oh et al., Journal of Physics and Chemistry of Solids, 2000).", "Measured: band gap 4.63 eV (single crystal, 300 K, optical energy gap)."], "notes_on_the_results": {"notes": ["Through its 8 S, each Ca shares edges with 2 Ca and 4 Al, and corners with 4 Ca and 8 Al. Through its 4 S, each Al shares edges with 2 Ca and 1 Al, and corners with 4 Ca and 2 Al (Al–S–Al 113 to 114°).", "Another structure of this formula, one built by analogy with a form of SrAl₂S₄, in space group Cccm, lies 13 meV per atom above the crystal.", "The relaxed crystal is itself among the listed phases, one from the Materials Project, and the Materials Project or the COD lists a sample in its space group.", "No moments survive from a start with parallel spins.", "The band gap is indirect, from the zone-boundary point k = (0, 1, 0) to Γ. The least direct gap lies at Γ. Here k is in the reciprocal axes of the conventional cell."]}, "run_times": {"relaxation_and_ground_state": ["The learned potential PET-MAD, first guess at the structure, which DFT may not use (56 atoms): 13 s on 4 vCPUs (Intel Xeon).", "r²SCAN single point, 2 runs (56 atoms): 36 s (2×2×2 k-mesh, spin-polarised) and 82 s (32 k-points) on 4 vCPUs.", "r²SCAN relaxation (56 atoms, 2×2×2 k-mesh, 4 steps): 42 s on 4 vCPUs (AMD EPYC 9R45).", "r²SCAN single point with band energies, 2 runs (56 atoms, 2×2×2 k-mesh): 29 s (bands at 15 k-points) and 57 s (bands at 35 k-points) on 16 vCPUs.", "r²SCAN single point with band energies (56 atoms, 2×2×2 k-mesh, bands at 15 k-points): 4 s on one H100 GPU.", "Together these used 34 vCPU-minutes and 4 s of an H100."]}}